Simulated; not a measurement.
{"property": "segregation of a dopant, solute or vacancy to a planar fault", "host": "Zr", "host_structure": "hcp", "fault": "I2 stacking fault on (0 0 0 1)", "guest": "Mg on a site of Zr", "series": ["Guests on sites of Zr at the I2 stacking fault on (0 0 0 1) in hcp Zr"], "definition": "A segregation energy is that of the cell with the guest at a site, less that with it at the reference, 11.6 Å from the fault's middle. A negative one means that the fault binds the guest.", "method": "r²SCAN, with plane waves and PAW, in a fixed periodic cell of 120 sites, in which the faults lie 26 Å apart and the guest 11.2 Å from its images. The learned potential PET-MAD, which knows no charge, relaxed 12 starts, with the guest or its neighbours pushed off each site. r²SCAN relaxed every atom, from each ideal site, keeping each start's symmetry. The plane waves faded out smoothly about a cutoff of 300 eV, with Gaussian smearing of 0.2 eV, and energies are taken to zero width. It was relaxed on 3×3×1 k-points, and its energy is on 6×6×2. The DFT code's search for lower electronic states ran on each final structure, on the coarser mesh, and included magnetic ones. PBEsol and RPBE repeated the main sites as single points on r²SCAN's structures, at 300 and 300 eV. The structures were scaled by 0.986 for PBEsol and 1.007 for RPBE, which brings the pure host to that functional's own volume. There is no spin–orbit coupling, and no vibration or temperature. Neighbours are listed out to 3.89 Å, or to 1.22 times the nearest one's distance if that is more.", "known_errors": "No segregation energy has been checked directly. The changes that they imply in an intrinsic fault's energy missed their check against four measured alloys of Cu and Ag, with 5 to 10% of solute: all fell, as measured, but the median error was 75% (8 mJ/m²), and the three of Cu fell too far. Wider or longer cells, or denser k-meshes, moved the energies of ten substitutional solutes in nonmagnetic elemental metals by 0.005 eV (5%) on average, and at most by 0.02. Larger cells weren't tried in compounds. A search with three times the starts and no symmetry changed one of 13 cases drawn at random, none of them an interstitial, by over 0.01 eV. That was Ni in TiN, by 0.06, which can leave its site in several directions. A metal's expansion is an estimate, corrected by the finer mesh's stress and a guessed stiffness, and can differ by 0.05 Å from its relaxed structure's.", "segregation_energy_on_the_site_nearest_the_fault's_middle_eV": {"r2SCAN": -0.068, "PBEsol": 0.001, "RPBE": -0.044}, "agreement": "A method is within 0.01 of zero, so the sign is unsure. They span 0.069, or 183% of their mean size.", "lowest_site_near_the_fault": {"height_ang": -3.88, "segregation_energy_eV": {"r2SCAN": -0.111, "PBEsol": -0.07, "RPBE": -0.086}}, "sites": [{"height_ang": -1.29, "segregation_energy_eV": {"r2SCAN": -0.068, "PBEsol": 0.001, "RPBE": -0.044}, "r2SCAN": {"without_the_guest": {"stacking": "cubic", "neighbours_ang": "6 Zr at 3.195, 6 Zr at 3.245"}, "neighbours_ang": "5 Zr at 3.204, 1 Zr at 3.214, 4 Zr at 3.243, 2 Zr at 3.246", "move_off_the_site_ang": 0.01, "segregation_on_the_coarser_mesh_eV": -0.127}}, {"height_ang": -3.88, "segregation_energy_eV": {"r2SCAN": -0.111, "PBEsol": -0.07, "RPBE": -0.086}, "r2SCAN": {"without_the_guest": {"stacking": "hexagonal", "neighbours_ang": "6 Zr at 3.195, 6 Zr at 3.245"}, "neighbours_ang": "5 Zr at 3.182, 1 Zr at 3.187, 6 Zr at 3.248", "move_off_the_site_ang": 0.01, "segregation_on_the_coarser_mesh_eV": -0.148}}, {"height_ang": -9.04, "segregation_energy_eV": {"r2SCAN": 0.019}, "r2SCAN": {"without_the_guest": {"stacking": "hexagonal", "neighbours_ang": "6 Zr at 3.185, 6 Zr at 3.245"}, "neighbours_ang": "6 Zr at 3.175, 6 Zr at 3.233", "move_off_the_site_ang": 0.0, "segregation_on_the_coarser_mesh_eV": 0.009}}, {"height_ang": -11.62, "role": "the reference", "stands_at_eV": 0.0, "r2SCAN": {"without_the_guest": {"stacking": "hexagonal", "neighbours_ang": "6 Zr at 3.187, 6 Zr at 3.245"}, "neighbours_ang": "6 Zr at 3.178, 6 Zr at 3.232", "move_off_the_site_ang": 0.0}}], "change_in_the_fault's_energy_for_each_percent_of_those_sites_mJ_per_m2": {"about": "It's an estimate for dilute guests spread at random, with no segregation. One part sums the energies on the 4 atomic planes of Zr nearest the fault, and is uncertain by about 1.3, from the reference alone. The other is from the clean fault's energies in the DFT code under biaxial strains of ±2%, as each per cent changes the lattice by −0.038%, taken as alike along all axes.", "r2SCAN": -6.6, "its_parts": {"from_the_sites": -6.3, "from_the_lattice": -0.3}}, "relaxation_volume_at_the_reference_from_the_cell's_pressure_r2SCAN_ang3": -2.7, "clean_fault_r2SCAN": {"energy_mJ_per_m2": 286, "expansion_along_the_normal_ang": 0.04, "volume_for_each_site_ang3": 23.54}, "perfect_crystal_r2SCAN": {"space_group": "P6_3/mmc (194)", "unstrained_cell_to_which_the_indices_refer": {"a_ang": 3.245, "b_ang": 3.245, "c_ang": 5.155, "alpha": 90.0, "beta": 90.0, "gamma": 120.0}, "bulk_modulus_at_fixed_shape_and_sites_GPa": 95}, "structures_r2SCAN": {"about": "The atoms are those nearest the guest, in Å from it, with z along the fault's normal.", "cell_ang": [[9.734, -5.62, 0.0], [0.0, 11.24, 0.0], [-1.622, -0.937, 25.819]], "at_a_height_of_-1.29_ang": ["Mg 0.000 0.000 0.000", "Zr 1.613 -0.935 -2.605", "Zr -0.003 1.864 -2.605", "Zr -1.618 -0.934 -2.604", "Zr 0.009 -1.875 2.599", "Zr -1.620 0.946 2.599", "Zr 1.639 0.946 2.598", "Zr 1.618 2.808 -0.003", "Zr 3.241 -0.003 -0.003", "Zr -1.624 -2.809 -0.002", "Zr -3.245 -0.002 -0.002", "Zr 1.622 -2.811 -0.002", "Zr -1.624 2.810 -0.002", "Zr -3.262 -1.883 2.604", "Zr 3.258 1.881 -2.616", "Zr -0.001 -3.764 -2.617", "Zr -3.260 1.881 -2.617", "Zr 3.281 -1.883 2.602", "Zr 0.010 3.783 2.602", "Zr 0.002 0.001 -5.137", "Zr -1.611 -0.930 5.169", "Zr 1.628 -0.931 5.168", "Zr 0.008 1.875 5.168", "Zr -1.617 -4.667 2.578", "Zr -4.850 0.933 2.578", "Zr 1.636 -4.667 2.578", "Zr -3.224 3.751 2.578", "Zr 4.855 -0.933 -2.587", "Zr 1.619 4.671 -2.587", "Zr 3.234 -3.742 -2.587"], "at_the_reference": ["Mg 0.000 0.000 0.000", "Zr 1.625 -0.938 -2.564", "Zr 0.000 1.876 -2.564", "Zr -1.626 -0.938 -2.564", "Zr 1.625 -0.939 2.565", "Zr 0.000 1.877 2.565", "Zr -1.627 -0.939 2.565", "Zr 1.641 2.784 -0.002", "Zr 3.232 0.029 -0.002", "Zr -1.590 -2.813 -0.002", "Zr -3.232 0.029 -0.002", "Zr 1.591 -2.814 -0.002", "Zr -1.641 2.785 -0.002", "Zr 3.254 1.879 2.592", "Zr 0.000 -3.758 2.592", "Zr 0.001 -3.758 -2.593", "Zr -3.255 1.879 2.592", "Zr -3.254 1.879 -2.593", "Zr 3.254 1.879 -2.593", "Zr -0.002 -0.001 5.089", "Zr 0.003 0.002 -5.097", "Zr -4.854 -0.921 2.577", "Zr -3.225 -3.744 2.577", "Zr 4.853 -0.920 -2.579", "Zr 1.630 4.663 -2.579", "Zr 3.223 -3.744 2.579", "Zr 3.224 -3.743 -2.579", "Zr -1.631 4.663 2.579", "Zr -1.630 4.664 -2.579", "Zr -4.849 -2.800 -0.003"]}, "run_times": ["r²SCAN relaxation of the perfect crystal, in the DFT code (2 atoms): 15 s on 8 vCPUs (AMD EPYC).", "r²SCAN relaxation of a fault, with single points of it and of the perfect crystal, in the DFT code (10 atoms): 122 s on 16 vCPUs (AMD EPYC).", "a search of a guest's sites and forms on the learned potential PET-MAD (120 atoms): 27 s on 16 vCPUs (Intel Xeon).", "r²SCAN runs of the wide cell without a guest, in the DFT code, 2 runs (120 atoms): 90 to 317 s each on 16 vCPUs (AMD EPYC 9755, Intel Xeon).", "r²SCAN relaxation and single point of a guest at one site, in the DFT code, 4 runs (120 atoms): 876 to 1,199 s each on 16 vCPUs (AMD EPYC 9755, Intel Xeon).", "PBEsol search for the perfect crystal's volume, in the DFT code (2 atoms): 27 s on 8 vCPUs (Intel Xeon).", "PBEsol single points on r²SCAN's structures, in the DFT code, 3 runs (120 atoms): 400 to 808 s each on 16 vCPUs (AMD EPYC).", "RPBE search for the perfect crystal's volume, in the DFT code (2 atoms): 25 s on 8 vCPUs (Intel Xeon).", "RPBE single points on r²SCAN's structures, in the DFT code, 3 runs (120 atoms): 479 to 845 s each on 16 vCPUs (AMD EPYC, Intel Xeon)."]}